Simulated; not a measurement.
{"formula": "CsN3O4", "space_group": "Pca2_1", "property": "orbital make-up of the electronic states", "method": {"name": "r²SCAN, with Löwdin's projections of the states", "program": "our DFT code", "known_error": "In our tests on 61 crystals, our DFT code and VASP agreed within 0.05 eV on a centre and 1 point on a share nine times in ten, but another choice of orbitals often changes a share by 10 to 60% of itself, and typically moves a centre by 0.1 eV, or by 0.3 for an early metal's d and 0.7 for a metal's p."}, "notes": ["Our DFT code projects the states on free atoms' orbitals, made orthogonal by Löwdin's method, and our own script averages over energy, so counts and shares are approximate.", "A shell's centre is the mean energy of the middle 80% of its filled states, over all its element's atoms, and its marks are the means around their 10% and 90% points. Its count includes its share of the bonds, so a formally empty shell has one too.", "What a shell has below the lowest energy that is counted, as in the 2s bands of N, O and F, is left out, so its count can be short.", "Energies are from the valence-band top, and states are counted down to −12 eV, or −17 for Cs 5p. A shell may have gaps between its marks, so its centre is a mean and needn't be a level. Weight in a distant band can pull a mark far out, and the centre too.", "The shares of the highest filled and the lowest empty state are means over any states that are degenerate with them. Those within 0.3 eV can differ, since a flatter band nearby can outweigh that state.", "The rest of the states lies in shells that aren't named, such as most elements' outer s, or in no orbital, as between the atoms. Most metals' empty p shells aren't projected on, so their neighbours' counts and shares take in part of that weight.", "The empty d shell of Cs isn't projected on, so the other atoms' shares take in part of that weight.", "These states are calculated without spin–orbit coupling, which would split Cs 5p.", "The remaining notes are on the crystal's structure and ground state.", "The gap in r²SCAN is typically 20 to 30% too narrow, by our tests."], "structure": {"cell": {"a": 14.88, "b": 7.783, "c": 9.088}, "sites": [["Cs", "4a", 0.0396, 0.0737, 0], ["Cs", "4a", 0.1555, 0.4274, 0.4021], ["N", "4a", 0.0616, 0.6581, 0.9045], ["N", "4a", 0.089, 0.5894, 0.774], ["N", "4a", 0.1089, 0.604, 0.0256], ["N", "4a", 0.1993, 0.0715, 0.6844], ["N", "4a", 0.199, 0.9392, 0.3413], ["N", "4a", 0.2138, 0.9566, 0.7959], ["O", "4a", 0.0327, 0.609, 0.6741], ["O", "4a", 0.1022, 0.7022, 0.1317], ["O", "4a", 0.1184, 0.1093, 0.671], ["O", "4a", 0.1377, 0.0394, 0.309], ["O", "4a", 0.1475, 0.4643, 0.0322], ["O", "4a", 0.1631, 0.525, 0.7527], ["O", "4a", 0.1883, 0.8188, 0.4278], ["O", "4a", 0.2428, 0.1269, 0.1005]], "relaxed_in": "r²SCAN", "starting_structure": "a measured one from the Crystallography Open Database"}, "values": {"filled_shells": {"Cs 5p": {"electrons_per_atom": 6.0, "centre_eV": -5.46, "lower_mark_eV": -6.0, "upper_mark_eV": -5.1}, "N 2p": {"electrons_per_atom": 2.2, "centre_eV": -4.99, "lower_mark_eV": -8.0, "upper_mark_eV": -0.5}, "O 2p": {"electrons_per_atom": 4.4, "centre_eV": -2.71, "lower_mark_eV": -7.7, "upper_mark_eV": -0.3}}, "shares_within_0.3_eV_of_the_valence_band_top_percent": {"O 2p": 82, "N 2p": 16, "the rest": 2}, "shares_within_0.3_eV_of_the_conduction_band_bottom_percent": {"O 2p": 57, "N 2p": 39, "the rest": 4}, "shares_of_the_highest_filled_state_percent": {"O 2p": 76, "N 2p": 22, "the rest": 1}, "shares_of_the_lowest_empty_state_percent": {"O 2p": 56, "N 2p": 39, "the rest": 4}}, "ground_state": {"method": "r²SCAN", "program": "our DFT code", "energy_above_hull_meV_per_atom": 248, "magnetic_order": "none"}, "notes_on_the_results": {"notes": ["The highest energy at which Cs 5p holds most of the states is −5.18 eV, and the next band begins 1.60 eV above that."]}, "run_times": {"this_property": ["Our DFT code, r²SCAN single point with density of states (64 atoms, 36 k-points, 168-point k-mesh for the density of states): 6.8 min on 16 vCPUs (AMD EPYC)."]}}